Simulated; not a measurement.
{"series": "A monolayer of SnS", "what_changes": "the biaxial strain", "about": "These values are gathered from the members' own records, and the series may have further members that aren't given here. A pair of members is compared in the methods that have both. The methods disagree on it if two put it in opposite orders, each by more than any stated margin, and it's otherwise too close to tell if one is within that margin. Signs are counted likewise. A percentage is null where the mean size is within the margin. Agreement between methods doesn't show that they're right.", "quantities": [{"quantity": "the size of the polarisation along x, in pC/m", "methods_and_checks": ["Plane-wave PAW DFT in VASP, for free-standing layers with static nuclei, each in its method's own structure. Any values in HSE06 or the RPA are instead single points on the r²SCAN+rVV10 structures. Each layer's type of structure is assumed, and it may never have been made in that form. The layer has two puckered planes, in a rectangular cell of 4 atoms. Its polar shift is the metals' along x (armchair), against the chalcogens that they face across the layer. The barrier is the top of the path over the polar form, with that form's lattice held. A free lattice could instead turn its polar axis by way of the form with the shift along the diagonal, which lies far lower. Polarisations, energies and gaps weren't checked against measurements. r²SCAN+rVV10's polar displacements are 21% off those measured in bulk crystals."], "members": [{"member": "−4% strain", "note": "Its own record lists a doubt.", "r²SCAN+rVV10": 289.0, "r²SCAN": 354.0, "HSE06": 290.0, "PBEsol": 0.0, "LDA": 0.0}, {"member": "−2% strain", "note": "Its own record lists a doubt.", "r²SCAN+rVV10": 322.0, "r²SCAN": 374.0, "HSE06": 321.0, "PBEsol": 0.0, "LDA": 0.0}, {"member": "−1% strain", "note": "Its own record lists a doubt.", "r²SCAN+rVV10": 334.0, "r²SCAN": 380.0, "PBEsol": 85.0, "HSE06": 333.0, "LDA": 0.0}, {"member": "0% strain", "r²SCAN+rVV10": 343.0, "r²SCAN": 385.0, "PBEsol": 138.0, "LDA": 113.0, "HSE06": 341.0}, {"member": "+1% strain", "r²SCAN+rVV10": 350.0, "r²SCAN": 389.0, "PBEsol": 179.0, "LDA": 156.0, "HSE06": 348.0}, {"member": "+2% strain", "r²SCAN+rVV10": 356.0, "r²SCAN": 392.0, "PBEsol": 210.0, "LDA": 193.0, "HSE06": 354.0}, {"member": "+4% strain", "r²SCAN+rVV10": 365.0, "r²SCAN": 395.0, "PBEsol": 253.0, "LDA": 243.0, "HSE06": 362.0}], "agreement": {"margin": 2.0, "all methods": {"on_each_member's_sign": {"agree": 4, "disagree": 0, "too_close_to_tell": 3}, "on_each_pair's_order": {"agree": 18, "disagree": 0, "too_close_to_tell": 3}}, "r²SCAN against r²SCAN+rVV10": {"on_each_member's_sign": {"agree": 7, "disagree": 0}, "on_each_pair's_order": {"agree": 21, "disagree": 0}, "mean_difference": 44.3, "mean_absolute_difference_as_percent_of_the_mean_size": 13.1, "mean_absolute_difference_in_changes_between_members_as_percent_of_their_mean_size": 46.2}, "HSE06 against r²SCAN+rVV10": {"on_each_member's_sign": {"agree": 7, "disagree": 0}, "on_each_pair's_order": {"agree": 21, "disagree": 0}, "mean_difference": -1.43, "mean_absolute_difference_as_percent_of_the_mean_size": 0.5, "mean_absolute_difference_in_changes_between_members_as_percent_of_their_mean_size": 4.8}, "PBEsol against r²SCAN+rVV10": {"on_each_member's_sign": {"agree": 5, "disagree": 0, "too_close_to_tell": 2}, "on_each_pair's_order": {"agree": 20, "disagree": 0, "too_close_to_tell": 1}, "mean_difference": -213.0, "mean_absolute_difference_as_percent_of_the_mean_size": 63.3, "mean_absolute_difference_in_changes_between_members_as_percent_of_their_mean_size": 318.6}, "LDA against r²SCAN+rVV10": {"on_each_member's_sign": {"agree": 4, "disagree": 0, "too_close_to_tell": 3}, "on_each_pair's_order": {"agree": 18, "disagree": 0, "too_close_to_tell": 3}, "mean_difference": -236.0, "mean_absolute_difference_as_percent_of_the_mean_size": 70.1, "mean_absolute_difference_in_changes_between_members_as_percent_of_their_mean_size": 336.2}}}, {"quantity": "the barrier to uniform reversal with the lattice held, in meV per cell", "methods_and_checks": ["Plane-wave PAW DFT in VASP, for free-standing layers with static nuclei, each in its method's own structure. Any values in HSE06 or the RPA are instead single points on the r²SCAN+rVV10 structures. Each layer's type of structure is assumed, and it may never have been made in that form. The layer has two puckered planes, in a rectangular cell of 4 atoms. Its polar shift is the metals' along x (armchair), against the chalcogens that they face across the layer. The barrier is the top of the path over the polar form, with that form's lattice held. A free lattice could instead turn its polar axis by way of the form with the shift along the diagonal, which lies far lower. Polarisations, energies and gaps weren't checked against measurements. r²SCAN+rVV10's polar displacements are 21% off those measured in bulk crystals."], "members": [{"member": "−4% strain", "note": "Its own record lists a doubt.", "r²SCAN+rVV10": 35.96, "r²SCAN": 83.56, "HSE06": 36.6}, {"member": "−2% strain", "note": "Its own record lists a doubt.", "r²SCAN+rVV10": 63.75, "r²SCAN": 123.29, "HSE06": 61.27}, {"member": "−1% strain", "note": "Its own record lists a doubt.", "r²SCAN+rVV10": 79.32, "r²SCAN": 143.47, "PBEsol": 0.21, "HSE06": 74.25}, {"member": "0% strain", "r²SCAN+rVV10": 95.31, "r²SCAN": 163.43, "PBEsol": 2.04, "LDA": 0.76, "HSE06": 88.84, "RPA@PBEsol": 91.54}, {"member": "+1% strain", "r²SCAN+rVV10": 111.25, "r²SCAN": 182.59, "PBEsol": 4.01, "LDA": 2.13, "HSE06": 103.07}, {"member": "+2% strain", "r²SCAN+rVV10": 126.82, "r²SCAN": 201.12, "PBEsol": 6.96, "LDA": 4.05, "HSE06": 116.91}, {"member": "+4% strain", "r²SCAN+rVV10": 155.55, "r²SCAN": 235.14, "PBEsol": 15.37, "LDA": 10.61, "HSE06": 143.59}], "agreement": {"margin": 0.5, "all methods": {"on_each_member's_sign": {"agree": 6, "disagree": 0, "too_close_to_tell": 1}, "on_each_pair's_order": {"agree": 21, "disagree": 0}}, "r²SCAN against r²SCAN+rVV10": {"on_each_member's_sign": {"agree": 7, "disagree": 0}, "on_each_pair's_order": {"agree": 21, "disagree": 0}, "mean_difference": 66.4, "mean_absolute_difference_as_percent_of_the_mean_size": 69.6, "mean_absolute_difference_in_changes_between_members_as_percent_of_their_mean_size": 25.7}, "HSE06 against r²SCAN+rVV10": {"on_each_member's_sign": {"agree": 7, "disagree": 0}, "on_each_pair's_order": {"agree": 21, "disagree": 0}, "mean_difference": -6.2, "mean_absolute_difference_as_percent_of_the_mean_size": 6.7, "mean_absolute_difference_in_changes_between_members_as_percent_of_their_mean_size": 10.8}, "PBEsol against r²SCAN+rVV10": {"on_each_member's_sign": {"agree": 4, "disagree": 0, "too_close_to_tell": 1}, "on_each_pair's_order": {"agree": 10, "disagree": 0}, "mean_difference": -108.0, "mean_absolute_difference_as_percent_of_the_mean_size": 95.0, "mean_absolute_difference_in_changes_between_members_as_percent_of_their_mean_size": 80.8}, "LDA against r²SCAN+rVV10": {"on_each_member's_sign": {"agree": 4, "disagree": 0}, "on_each_pair's_order": {"agree": 6, "disagree": 0}, "mean_difference": -118.0, "mean_absolute_difference_as_percent_of_the_mean_size": 96.4, "mean_absolute_difference_in_changes_between_members_as_percent_of_their_mean_size": 84.0}}}, {"quantity": "the energy with no polar shift over the polar form's, on that form's lattice, in meV per cell", "methods_and_checks": ["Plane-wave PAW DFT in VASP, for free-standing layers with static nuclei, each in its method's own structure. Any values in HSE06 or the RPA are instead single points on the r²SCAN+rVV10 structures. Each layer's type of structure is assumed, and it may never have been made in that form. The layer has two puckered planes, in a rectangular cell of 4 atoms. Its polar shift is the metals' along x (armchair), against the chalcogens that they face across the layer. The barrier is the top of the path over the polar form, with that form's lattice held. A free lattice could instead turn its polar axis by way of the form with the shift along the diagonal, which lies far lower. Polarisations, energies and gaps weren't checked against measurements. r²SCAN+rVV10's polar displacements are 21% off those measured in bulk crystals."], "members": [{"member": "−4% strain", "note": "Its own record lists a doubt.", "r²SCAN+rVV10": 41.89, "r²SCAN": 107.03, "PBEsol": 0.0, "LDA": 0.0, "HSE06": 43.82}, {"member": "−2% strain", "note": "Its own record lists a doubt.", "r²SCAN+rVV10": 77.72, "r²SCAN": 163.59, "PBEsol": 0.0, "LDA": 0.0, "HSE06": 74.93}, {"member": "−1% strain", "note": "Its own record lists a doubt.", "r²SCAN+rVV10": 99.65, "r²SCAN": 196.36, "PBEsol": 0.18, "LDA": 0.03, "HSE06": 94.06}, {"member": "0% strain", "r²SCAN+rVV10": 124.56, "r²SCAN": 232.14, "PBEsol": 2.2, "LDA": 0.85, "HSE06": 116.41}, {"member": "+1% strain", "r²SCAN+rVV10": 152.56, "r²SCAN": 270.24, "PBEsol": 7.25, "LDA": 3.8, "HSE06": 142.08}, {"member": "+2% strain", "r²SCAN+rVV10": 183.5, "r²SCAN": 310.23, "PBEsol": 15.79, "LDA": 9.97, "HSE06": 170.49}, {"member": "+4% strain", "r²SCAN+rVV10": 252.01, "r²SCAN": 394.65, "PBEsol": 43.78, "LDA": 32.92, "HSE06": 235.17}], "agreement": {"margin": 0.5, "all methods": {"on_each_member's_sign": {"agree": 4, "disagree": 0, "too_close_to_tell": 3}, "on_each_pair's_order": {"agree": 18, "disagree": 0, "too_close_to_tell": 3}}, "r²SCAN against r²SCAN+rVV10": {"on_each_member's_sign": {"agree": 7, "disagree": 0}, "on_each_pair's_order": {"agree": 21, "disagree": 0}, "mean_difference": 106.0, "mean_absolute_difference_as_percent_of_the_mean_size": 79.7, "mean_absolute_difference_in_changes_between_members_as_percent_of_their_mean_size": 37.5}, "PBEsol against r²SCAN+rVV10": {"on_each_member's_sign": {"agree": 4, "disagree": 0, "too_close_to_tell": 3}, "on_each_pair's_order": {"agree": 18, "disagree": 0, "too_close_to_tell": 3}, "mean_difference": -123.0, "mean_absolute_difference_as_percent_of_the_mean_size": 92.6, "mean_absolute_difference_in_changes_between_members_as_percent_of_their_mean_size": 81.0}, "LDA against r²SCAN+rVV10": {"on_each_member's_sign": {"agree": 4, "disagree": 0, "too_close_to_tell": 3}, "on_each_pair's_order": {"agree": 18, "disagree": 0, "too_close_to_tell": 3}, "mean_difference": -126.0, "mean_absolute_difference_as_percent_of_the_mean_size": 94.9, "mean_absolute_difference_in_changes_between_members_as_percent_of_their_mean_size": 86.3}, "HSE06 against r²SCAN+rVV10": {"on_each_member's_sign": {"agree": 7, "disagree": 0}, "on_each_pair's_order": {"agree": 21, "disagree": 0}, "mean_difference": -7.85, "mean_absolute_difference_as_percent_of_the_mean_size": 6.3, "mean_absolute_difference_in_changes_between_members_as_percent_of_their_mean_size": 9.1}}}, {"quantity": "the polar shift along x, in Å", "methods_and_checks": ["Plane-wave PAW DFT in VASP, for free-standing layers with static nuclei, each in its method's own structure. Any values in HSE06 or the RPA are instead single points on the r²SCAN+rVV10 structures. Each layer's type of structure is assumed, and it may never have been made in that form. The layer has two puckered planes, in a rectangular cell of 4 atoms. Its polar shift is the metals' along x (armchair), against the chalcogens that they face across the layer. The barrier is the top of the path over the polar form, with that form's lattice held. A free lattice could instead turn its polar axis by way of the form with the shift along the diagonal, which lies far lower. Polarisations, energies and gaps weren't checked against measurements. r²SCAN+rVV10's polar displacements are 21% off those measured in bulk crystals."], "members": [{"member": "−4% strain", "note": "Its own record lists a doubt.", "r²SCAN+rVV10": 0.307, "r²SCAN": 0.394, "PBEsol": 0.0, "LDA": -0.001}, {"member": "−2% strain", "note": "Its own record lists a doubt.", "r²SCAN+rVV10": 0.369, "r²SCAN": 0.452, "PBEsol": 0.003, "LDA": -0.001}, {"member": "−1% strain", "note": "Its own record lists a doubt.", "r²SCAN+rVV10": 0.398, "r²SCAN": 0.481, "PBEsol": 0.086}, {"member": "0% strain", "r²SCAN+rVV10": 0.427, "r²SCAN": 0.511, "PBEsol": 0.146, "LDA": 0.115}, {"member": "+1% strain", "r²SCAN+rVV10": 0.458, "r²SCAN": 0.543, "PBEsol": 0.2, "LDA": 0.165}, {"member": "+2% strain", "r²SCAN+rVV10": 0.489, "r²SCAN": 0.575, "PBEsol": 0.249, "LDA": 0.216}, {"member": "+4% strain", "r²SCAN+rVV10": 0.554, "r²SCAN": 0.642, "PBEsol": 0.34, "LDA": 0.308}], "agreement": {"margin": 0.01, "all methods": {"on_each_member's_sign": {"agree": 5, "disagree": 0, "too_close_to_tell": 2}, "on_each_pair's_order": {"agree": 20, "disagree": 0, "too_close_to_tell": 1}}, "r²SCAN against r²SCAN+rVV10": {"on_each_member's_sign": {"agree": 7, "disagree": 0}, "on_each_pair's_order": {"agree": 21, "disagree": 0}, "mean_difference": 0.0851, "mean_absolute_difference_as_percent_of_the_mean_size": 19.9, "mean_absolute_difference_in_changes_between_members_as_percent_of_their_mean_size": 2.4}, "PBEsol against r²SCAN+rVV10": {"on_each_member's_sign": {"agree": 5, "disagree": 0, "too_close_to_tell": 2}, "on_each_pair's_order": {"agree": 20, "disagree": 0, "too_close_to_tell": 1}, "mean_difference": -0.283, "mean_absolute_difference_as_percent_of_the_mean_size": 65.9, "mean_absolute_difference_in_changes_between_members_as_percent_of_their_mean_size": 62.3}, "LDA against r²SCAN+rVV10": {"on_each_member's_sign": {"agree": 4, "disagree": 0, "too_close_to_tell": 2}, "on_each_pair's_order": {"agree": 14, "disagree": 0, "too_close_to_tell": 1}, "mean_difference": -0.3, "mean_absolute_difference_as_percent_of_the_mean_size": 69.2, "mean_absolute_difference_in_changes_between_members_as_percent_of_their_mean_size": 46.2}}}, {"quantity": "the gap, in eV", "methods_and_checks": ["Plane-wave PAW DFT in VASP, for free-standing layers with static nuclei, each in its method's own structure. Any values in HSE06 or the RPA are instead single points on the r²SCAN+rVV10 structures. Each layer's type of structure is assumed, and it may never have been made in that form. The layer has two puckered planes, in a rectangular cell of 4 atoms. Its polar shift is the metals' along x (armchair), against the chalcogens that they face across the layer. The barrier is the top of the path over the polar form, with that form's lattice held. A free lattice could instead turn its polar axis by way of the form with the shift along the diagonal, which lies far lower. Polarisations, energies and gaps weren't checked against measurements. r²SCAN+rVV10's polar displacements are 21% off those measured in bulk crystals."], "members": [{"member": "−4% strain", "note": "Its own record lists a doubt.", "r²SCAN+rVV10": 1.491, "r²SCAN": 1.584, "PBEsol": 1.148, "PBEsol with spin–orbit coupling": 1.142, "LDA": 1.124, "HSE06": 1.866}, {"member": "−2% strain", "note": "Its own record lists a doubt.", "r²SCAN+rVV10": 1.685, "r²SCAN": 1.773, "PBEsol": 1.135, "PBEsol with spin–orbit coupling": 1.126, "LDA": 1.083, "HSE06": 2.042}, {"member": "−1% strain", "note": "Its own record lists a doubt.", "r²SCAN+rVV10": 1.793, "r²SCAN": 1.842, "PBEsol": 1.229, "PBEsol with spin–orbit coupling": 1.178, "LDA": 1.082, "HSE06": 2.125}, {"member": "0% strain", "r²SCAN+rVV10": 1.862, "r²SCAN": 1.914, "PBEsol": 1.243, "PBEsol with spin–orbit coupling": 1.178, "LDA": 1.174, "HSE06": 2.206}, {"member": "+1% strain", "r²SCAN+rVV10": 1.93, "r²SCAN": 1.984, "PBEsol": 1.282, "PBEsol with spin–orbit coupling": 1.245, "LDA": 1.247, "HSE06": 2.281}, {"member": "+2% strain", "r²SCAN+rVV10": 1.998, "r²SCAN": 2.051, "PBEsol": 1.306, "PBEsol with spin–orbit coupling": 1.275, "LDA": 1.25, "HSE06": 2.356}, {"member": "+4% strain", "r²SCAN+rVV10": 2.038, "r²SCAN": 2.14, "PBEsol": 1.397, "PBEsol with spin–orbit coupling": 1.371, "LDA": 1.316, "HSE06": 2.404}], "agreement": {"margin": 0.02, "all methods": {"on_each_member's_sign": {"agree": 7, "disagree": 0}, "on_each_pair's_order": {"agree": 16, "disagree": 2, "too_close_to_tell": 3}}, "r²SCAN against r²SCAN+rVV10": {"on_each_member's_sign": {"agree": 7, "disagree": 0}, "on_each_pair's_order": {"agree": 21, "disagree": 0}, "mean_difference": 0.0701, "mean_absolute_difference_as_percent_of_the_mean_size": 3.8, "mean_absolute_difference_in_changes_between_members_as_percent_of_their_mean_size": 11.5}, "PBEsol against r²SCAN+rVV10": {"on_each_member's_sign": {"agree": 7, "disagree": 0}, "on_each_pair's_order": {"agree": 19, "disagree": 0, "too_close_to_tell": 2}, "mean_difference": -0.58, "mean_absolute_difference_as_percent_of_the_mean_size": 31.7, "mean_absolute_difference_in_changes_between_members_as_percent_of_their_mean_size": 54.9}, "PBEsol with spin–orbit coupling against r²SCAN+rVV10": {"on_each_member's_sign": {"agree": 7, "disagree": 0}, "on_each_pair's_order": {"agree": 19, "disagree": 0, "too_close_to_tell": 2}, "mean_difference": -0.612, "mean_absolute_difference_as_percent_of_the_mean_size": 33.5, "mean_absolute_difference_in_changes_between_members_as_percent_of_their_mean_size": 60.0}, "LDA against r²SCAN+rVV10": {"on_each_member's_sign": {"agree": 7, "disagree": 0}, "on_each_pair's_order": {"agree": 17, "disagree": 2, "too_close_to_tell": 2}, "mean_difference": -0.646, "mean_absolute_difference_as_percent_of_the_mean_size": 35.3, "mean_absolute_difference_in_changes_between_members_as_percent_of_their_mean_size": 58.7}, "HSE06 against r²SCAN+rVV10": {"on_each_member's_sign": {"agree": 7, "disagree": 0}, "on_each_pair's_order": {"agree": 21, "disagree": 0}, "mean_difference": 0.355, "mean_absolute_difference_as_percent_of_the_mean_size": 19.4, "mean_absolute_difference_in_changes_between_members_as_percent_of_their_mean_size": 7.5}}}]}